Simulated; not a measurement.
{"formula": "VOF2", "space_group": "Cc", "property": "a calculation that gave no result", "of": {"calculation": "magnetocrystalline anisotropy", "settings": {"functional": "r2SCAN", "self-consistent": false}}, "method": {"name": "magnetocrystalline anisotropy, for the crystal as relaxed in r²SCAN+U (U = 1 eV on V)", "program": "dft"}, "notes": ["The remaining notes are on the crystal's structure and ground state.", "In our tests on five chlorides and bromides, the gap in r²SCAN with a U was up to 1.5 eV too narrow. We have tested no fluoride, whose gap may be several eV too narrow.", "r²SCAN+U can choose the wrong magnetic order, or give one to a crystal that really has none.", "A U can give moments to a compound with one d electron that really has none, as it does the metal SrVO₃, and VO₂, whose ions really pair."], "structure": {"cell": {"a": 8.864, "b": 5.154, "c": 5.286, "beta": 123.59}, "sites": [["V", "4a", 0, 0.2402, 0], ["O", "4a", 0.2131, 0.1778, 0.2161], ["F", "4a", 0.0024, 0.4365, 0.6895], ["F", "4a", 0.4233, 0.4419, 0.732]], "relaxed_in": "r²SCAN+U (U = 1 eV on V)", "starting_structure": "a calculated one from the Materials Project"}, "ground_state": {"method": "r²SCAN+U", "program": "dft", "energy_above_hull_meV_per_atom": 30, "magnetic_order": "antiferromagnetic"}, "notes_on_the_results": {"notes": ["The anisotropy is not settled, since second variation couldn't be solved, and self-consistent runs alone aren't made for an order of so low a symmetry. The finest k-mesh has 48 points, with a smearing of 0.05 eV.", "The remaining notes are on the crystal's structure and ground state.", "The crystal lies 30 meV per atom above another structure of this formula, one from our own calculations in space group Cc too but with its atoms arranged differently."]}, "run_times": {"this_calculation": ["r²SCAN single point with force-theorem magnetic anisotropy, stopped by an error (16 atoms, 48 k-points, spin-polarised): 37 s on 16 vCPUs (Intel Xeon).", "r²SCAN single point (16 atoms, 48 k-points, spin-polarised): 39 s on 4 vCPUs (Intel Xeon).", "pymatgen, Ewald sums of magnetic dipoles: 1 s on 4 vCPUs (Intel Xeon).", "Together these used 13 vCPU-minutes."]}}